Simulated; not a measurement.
{"formula": "Ba2Mg4SnGe3", "space_group": "P-4m2", "property": "plasma frequency and Fermi velocity", "method": {"name": "r²SCAN", "program": "The DFT code and BoltzTraP2 26.3.1", "known_error": "In our tests on 28 metals, its plasma frequencies missed the measured ones by 13% in the median and were mostly too high, most of all in the magnets Fe and FeSn, at 1.7 and 2.6 times the measured."}, "notes": ["BoltzTraP2 interpolated the bands from 9912 irreducible k-points. The sums over the Fermi surface are at 300 K, without spin–orbit coupling. The plasma frequency is Drude's, unscreened. All electrons are taken to have one mean free path λ, which isn't calculated. Correlations that make electrons heavier are left out."], "values": {"plasma_frequency_eV": 4.27, "rms_fermi_velocity_1e5_m_per_s": 9.88, "resistivity_times_mean_free_path_1e-16_ohm_m2": 31.6, "lowest_plasma_frequency_eV": 0.48, "highest_plasma_frequency_eV": 5.22, "resistivity_times_mean_free_path_along_best_axis_1e-16_ohm_m2": 21.3, "resistivity_times_mean_free_path_along_worst_axis_1e-16_ohm_m2": null}, "structure": {"cell": {"a": 4.717, "c": 11.554}, "sites": [["Ba", "2g", 0, 0.5, 0.2456], ["Mg", "1a", 0, 0, 0], ["Mg", "1b", 0.5, 0.5, 0], ["Mg", "2g", 0, 0.5, 0.6408], ["Sn", "1c", 0.5, 0.5, 0.5], ["Ge", "1d", 0, 0, 0.5], ["Ge", "2g", 0, 0.5, 0.8705]], "relaxed_in": "r²SCAN", "starting_structure": "a calculated one from the Alexandria database"}, "ground_state": {"method": "r²SCAN", "program": "dft", "energy_above_hull_meV_per_atom": 29, "magnetic_order": "none"}, "notes_on_the_results": {"notes": ["The plasma frequency is 5.22 eV in the ab plane and 0.48 along c, with a root mean square of 4.27. On their own k-mesh, these sums have 0.18 states per eV and atom at the Fermi level.", "The resistivity times λ is 21.3 × 10⁻¹⁶ Ω m² in the ab plane and 1000 along c, with a harmonic mean of 31.6. A product of over 999 isn't given as a value, since it is only rough, and the k-mesh's noise can make it far too low."]}, "run_times": {"this_property": ["r²SCAN single point with band energies (10 atoms, 196 k-points, bands at 40 k-points): 19 s on 4 vCPUs (AMD EPYC).", "r²SCAN single point with band energies, 16 runs (10 atoms, 196 k-points): from 11 s (bands at 92 k-points) to 96 s (bands at 2,478 k-points) on 16 vCPUs (AMD EPYC), summing to 12 min.", "BoltzTraP2, band interpolation and Boltzmann transport, 5 runs (10 atoms, 6 bands): from 5 s (40 irreducible k-points) to 18 s (1,350 irreducible k-points) on 4 vCPUs (AMD EPYC), summing to 42 s.", "BoltzTraP2, band interpolation and Boltzmann transport, 2 runs (10 atoms, 6 bands): 66 s (3,570 irreducible k-points) and 8.3 min (9,912 irreducible k-points) on 32 vCPUs (Intel Xeon).", "Together these used 8.4 vCPU-hours."]}}